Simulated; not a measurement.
{"stack_from_the_bottom_up": "W(110) | about 10 Å of melt-quenched W2N | W(110)", "subject": "The electrical resistance and the adhesion of a thin melt-quenched film between two conductors, as at the floor of a via in a chip's wiring.", "series": ["Conductors on both sides of about 10 Å of melt-quenched W2N (what changes is the conductor)", "Liners between two crystals of W(110) (what changes is the liner, which is one sheet, a film of about 1 nm, or a few such films)"], "method": {"structure": "Plane-wave PAW r²SCAN in our DFT code, at 0 K, with a smooth cutoff centred on 510 eV and no spin–orbit coupling. The slab has 186 atoms and 85 Å², with vacuum beyond it and a dipole correction. Its crystals share one plane lattice, at which each bulk was relaxed along the normal. Each lead's outer planes keep that bulk's spacing, and the upper ones move as one block. The rest was relaxed with 10 k-points in the plane and 0.2 eV of Gaussian smearing, without spin.", "search": "The film's atoms were placed at random and heated to 5000 K between frozen leads, at a chosen density, on the learned potential PET-MAD-XS. It was cooled at once or within up to 7 ps (with every mass set to 40 u), and then briefly warmed to 700 K with the leads and its thickness free. Of 45 such quenches, PET-MAD picked the lowest that kept both leads whole and were nowhere much ordered, or else the least ordered. r²SCAN relaxed 3, which can order one further, and its lowest is given. So they're small samples of a very fast quench, chosen against order, and neither the film's lowest form nor a deposited film.", "resistance": "Landauer transmission at zero bias between two semi-infinite perfect crystals, from plane-wave PAW DFT in our DFT code, in r²SCAN, PBEsol, LAK (the meta-GGA of Lebeda, Aschebrock and Kümmel) and PBEsol+SOC (with spin–orbit coupling), all on one structure. The junction's potential comes from a slab of 306 atoms, with about 15 Å or more of each crystal, k-points that span 38 Å or more, a Gaussian smearing of 0.1 eV and no search for lower electronic states. Each crystal's potential comes from a bulk run of its own. The plane waves fade out smoothly around 510 eV in r²SCAN, 480 eV in PBEsol, 570 eV in LAK and 480 eV in PBEsol+SOC. The conductance per area, G, is averaged over the electrons' energies at 300 K, with the atoms at rest, and is summed over 62 inequivalent k-points in r²SCAN, on a fixed mesh of 12×10. With G₁ and G₂ the perfect crystals' ballistic conductances, the specific resistance is 1/G − (1/G₁ + 1/G₂)/2, a formula that takes the arriving electrons' directions to be randomised. 1 fΩ m² is 10⁻¹⁵ Ω m².", "adhesion": "The stack is parted at the weakest rigid cut that was found, which may run through the film, along one of its faces or just inside a lead. The rigid work of separation leaves each half's atoms as they were. The potentials ranked 75 partings, and r²SCAN their best 3. The relaxed work is the same cut's, and is lowered by any energy that the quenched film frees by rearranging, so that cut or another may relax to much less. The whole film is also parted rigidly from each lead, which strips off any of its light atoms that have bonded to that lead, and can leave one with no neighbour. Each half keeps the stack's plane lattice, and for the relaxed work was shaken and relaxed by r²SCAN, with no search for reconstructions. The energies are single points with 20 k-points and 0.15 eV of smearing, extrapolated to none, each with a search for lower electronic states, which tries other magnetic orders in r²SCAN only. PBEsol and RPBE use r²SCAN's structures, scaled evenly to their own mean volume of the two leads."}, "checks_and_errors": {"resistance": "This method missed its lab check. On sharp joins of 27 pairs of elemental metals, the main method differed from the resistances measured in cold, mostly sputtered multilayers by a factor of 1.8 on average, with 16 too high, and several off by over threefold. A magnet counted by a quarter of the sum of its two spins' resistances. Without the 4 pairs that mix most in those samples the mean factor was 1.6. Where two pairs' measurements differ by over 75%, it ordered them rightly 83% of the time. Through a layer of h-BN it was many orders of magnitude under the one measurement, whose transferred sheet may not have been in clean contact. We found no usable measurement for a conducting liner, a residue or a compound's join. As a second code, SIESTA with TBtrans repeated 88 of our smaller junctions in PBEsol, on the same structures and by the same formula. Of those, 53 had a liner or residue, and 81 were drawn at random. It gave no result on 2 more. It hadn't finished 2 more. Our DFT code's whole resistance differed from SIESTA's by a median 1.9%, and by at most 17%.", "adhesion": "Works of adhesion missed our lab check, on 12 similar pairs, nearly all with Cu. Clean cells at 0 K differed from the measurements, most of which were made hot, by 99% of their size on average (10 too high).", "our_tests_of_these_stacks": "In 12 stacks without a quenched film, longer leads with refined k-points moved the resistance by under 4%, but by 9% through graphene, and in eight denser k-points moved the work by under 1%. The other samples show how much the arrangement matters. No wider repeat or slower quench was tried.", "limits": "Each sample is one small periodic patch, whose atoms are at rest. Semilocal functionals can make an oxide or a nitride conduct too well."}, "layers_in_r²SCAN": {"lower W": {"crystal": "bcc", "surface_cells": 12, "principal_strains_in_the_plane_percent": [0.0, 0.0], "strain_along_the_normal_percent": 0.0}, "W2N": {"atoms": {"W": 44, "N": 22}, "atoms_per_nm2": 77.5, "range_of_their_heights_A": 9.87}, "upper W": {"crystal": "bcc", "surface_cells": 12, "principal_strains_in_the_plane_percent": [0.0, 0.0], "strain_along_the_normal_percent": 0.0, "least_angle_between_its_closest_rows_and_those_of_the_crystal_below_deg": 0}}, "resistance": {"by_method": {"r²SCAN": {"specific_resistance_fOhm_m2": 4.05, "conductance_per_fOhm_m2": 0.1888, "perfect_crystal's_ballistic_conductance_per_fOhm_m2": 0.801, "percent_of_channels_reflected": 76.4, "change_in_the_resistance_on_every_other_k_point_percent": -1.4}, "PBEsol": {"specific_resistance_fOhm_m2": 3.78, "conductance_per_fOhm_m2": 0.2041, "perfect_crystal's_ballistic_conductance_per_fOhm_m2": 0.889, "percent_of_channels_reflected": 77.1, "change_in_the_resistance_on_every_other_k_point_percent": -3.0}, "LAK": {"specific_resistance_fOhm_m2": 4.34, "conductance_per_fOhm_m2": 0.1733, "perfect_crystal's_ballistic_conductance_per_fOhm_m2": 0.7, "percent_of_channels_reflected": 75.2, "change_in_the_resistance_on_every_other_k_point_percent": -1.4}, "PBEsol+SOC": {"specific_resistance_fOhm_m2": 4.15, "conductance_per_fOhm_m2": 0.1818, "perfect_crystal's_ballistic_conductance_per_fOhm_m2": 0.742, "percent_of_channels_reflected": 75.5, "change_in_the_resistance_on_every_other_k_point_percent": -1.1}}, "range_across_methods_as_percent_of_their_mean": 13.8, "what_it_adds_to_a_via_of_10_by_10_nm_in_r²SCAN_ohm": 40.5}, "adhesion": {"the weakest cut": {"rigid_work_of_separation_J_m2": {"r²SCAN": 5.65, "PBEsol": 5.93, "RPBE": 4.77}, "relaxed_work_of_separation_J_m2": {"r²SCAN": 3.19, "PBEsol": 3.6, "RPBE": 2.39}, "where": "The cut leaves 12 W + 8 N of the film below it and 32 W + 14 N above.", "work_functions_of_the_relaxed_faces_in_r²SCAN_eV": {"lower half": 4.5, "upper half": 4.59}}, "lower W | W2N": {"rigid_work_of_parting_the_whole_film_from_that_lead_J_m2": {"r²SCAN": 6.51, "PBEsol": 6.71, "RPBE": 5.59}}, "W2N | upper W": {"rigid_work_of_parting_the_whole_film_from_that_lead_J_m2": {"r²SCAN": 6.98, "PBEsol": 7.15, "RPBE": 6.0}}}, "other_samples": [{"r²SCAN_energy_over_the_given_form_J_m2": 1.047, "r²SCAN_specific_resistance_fOhm_m2": 3.4, "r²SCAN_rigid_work_of_separation_J_m2": 5.53, "r²SCAN_relaxed_work_of_separation_J_m2": 4.32, "notes": ["The film is disordered, apart from any layering.", "The cut parts the whole film cleanly from the upper lead.", "As the halves relaxed, 1 of the film's 66 atoms moved by over 0.5 Å, and the furthest went 0.6 Å."]}, {"r²SCAN_energy_over_the_given_form_J_m2": 1.107, "r²SCAN_specific_resistance_fOhm_m2": 3.64, "r²SCAN_rigid_work_of_separation_J_m2": 5.12, "r²SCAN_relaxed_work_of_separation_J_m2": 3.6, "notes": ["The film is disordered, apart from any layering.", "The cut leaves 3 N of the film below it and 44 W + 19 N above.", "As the halves relaxed, 17 of the film's 66 atoms moved by over 0.5 Å, and the furthest went 1.7 Å."]}], "with_copper_for_comparison": {"Cu(111) | about 10 Å of melt-quenched W2N | Cu(111)": {"specific_resistance_fOhm_m2": {"r²SCAN": 2.57, "PBEsol": 2.42, "LAK": 2.72}, "rigid_work_of_separation_J_m2": {"r²SCAN": 3.1, "PBEsol": 3.23, "RPBE": 2.22}, "notes": ["The cut leaves the film whole, and tears 14 Cu from the lower lead (whose planes have 14)."]}}, "bonds_and_charges_in_r²SCAN": {"W2N": {"its_atoms": {"N": {"atoms": 22, "mean_bader_charge_e": -1.53}, "W": {"atoms": 44, "mean_bader_charge_e": 0.61}}, "their_neighbours": {"N-N": {"shortest_A": 2.44}, "N-W": {"shortest_A": 1.9, "within_2.59_A": {"for_each_atom": 5.1, "mean_A": 2.12}}, "W-N": {"shortest_A": 1.9, "within_2.59_A": {"for_each_atom": 2.1, "mean_A": 2.13}}, "W-W": {"shortest_A": 2.5, "within_3.48_A": {"for_each_atom": 11.0, "mean_A": 2.93}}}, "the_leads'_atoms_that_it_touches_beyond_that_range": {"W": {"atoms": 24, "mean_bader_charge_e": 0.26}}}, "the leads' deeper relaxed planes": {"lower W": {"W": {"atoms": 24, "mean_bader_charge_e": 0.02}}, "upper W": {"W": {"atoms": 24, "mean_bader_charge_e": 0.01}}}, "net_bader_charge_e_per_nm2": {"lower W": 3.9, "W2N": -8.0, "upper W": 4.2}}, "notes": ["The film is disordered, apart from any layering: in its most ordered slice of 16 heavy atoms, the strongest Bragg peak off the normal has 0.77 of a lattice's amplitude, against 0.71 for random places.", "Of its 22 N atoms, the lower lead bonds to 4 and the upper to 5. So its formula is only what was put in, and its own metal has less N to itself than in bulk W2N.", "As the halves relaxed, 14 of the film's 66 atoms moved by over 0.5 Å, and the furthest went 2.3 Å.", "r²SCAN found moments of up to 1.2 μB in the rigid lower half and 0.3 μB in the rigid upper half, counting the slab's far faces.", "PBEsol found moments of up to 0.6 μB in the rigid lower half, counting the slab's far faces.", "RPBE found moments of up to 0.9 μB in the rigid lower half, counting the slab's far faces."], "structure": {"about": "The relaxed slab. Its first 24 atoms and its next 24 are perfect crystal, which the lower and the upper lead continue.", "cell_A": [[8.9632, 0.0, 0.0], [-4.4816, 9.507, 0.0], [0.0, 0.0, 44.0]], "atoms_A": [["W", 4.482, 3.169, 8.741], ["W", 6.722, 1.584, 8.741], ["W", 0.0, 0.0, 8.741], ["W", -2.241, 7.922, 8.741], ["W", 0.0, 6.338, 8.741], ["W", 2.241, 4.753, 8.741], ["W", 2.241, 1.584, 8.741], ["W", 4.482, 0.0, 8.741], ["W", 2.241, 7.922, 8.741], ["W", 4.482, 6.338, 8.741], ["W", -2.241, 4.753, 8.741], ["W", 0.0, 3.169, 8.741], ["W", 4.482, 1.584, 6.5], ["W", 6.722, 0.0, 6.5], ["W", 4.482, 7.922, 6.5], ["W", -2.241, 6.338, 6.5], ["W", 0.0, 4.753, 6.5], ["W", 2.241, 3.169, 6.5], ["W", 2.241, 0.0, 6.5], ["W", 0.0, 7.922, 6.5], ["W", 2.241, 6.338, 6.5], ["W", 4.482, 4.753, 6.5], ["W", 6.722, 3.169, 6.5], ["W", 0.0, 1.584, 6.5], ["W", -0.465, 3.628, 34.392], ["W", 6.257, 5.213, 34.392], ["W", 4.016, 6.797, 34.392], ["W", 1.775, 8.382, 34.392], ["W", 4.016, 0.459, 34.392], ["W", 1.775, 2.044, 34.392], ["W", 1.775, 5.213, 34.392], ["W", -0.465, 6.797, 34.392], ["W", -2.706, 8.382, 34.392], ["W", 8.498, 0.459, 34.392], ["W", 6.257, 2.044, 34.392], ["W", 4.016, 3.628, 34.392], ["W", -0.465, 2.044, 36.633], ["W", 6.257, 3.628, 36.633], ["W", 4.016, 5.213, 36.633], ["W", 1.775, 6.797, 36.633], ["W", -0.465, 8.382, 36.633], ["W", 1.775, 0.459, 36.633], ["W", 1.775, 3.628, 36.633], ["W", -0.465, 5.213, 36.633], ["W", -2.706, 6.797, 36.633], ["W", 4.016, 8.382, 36.633], ["W", 6.257, 0.459, 36.633], ["W", 4.016, 2.044, 36.633], ["W", 4.451, 7.933, 15.504], ["W", -2.259, 6.362, 15.602], ["W", 0.043, 4.754, 15.303], ["W", 2.231, 3.203, 15.573], ["W", 4.476, 1.563, 15.568], ["W", 6.612, 0.027, 15.371], ["W", 2.223, 6.354, 15.445], ["W", 4.533, 4.763, 15.351], ["W", 6.702, 3.203, 15.55], ["W", 0.001, 1.528, 15.472], ["W", 2.287, 0.05, 15.44], ["W", -0.004, 7.88, 15.466], ["W", 4.496, 6.35, 13.226], ["W", -2.23, 4.75, 13.224], ["W", 0.005, 3.152, 13.213], ["W", 2.24, 1.589, 13.249], ["W", 4.468, 0.006, 13.222], ["W", 2.239, 7.909, 13.208], ["W", 2.258, 4.74, 13.208], ["W", 4.483, 3.148, 13.247], ["W", 6.713, 1.592, 13.22], ["W", 8.952, 0.001, 13.225], ["W", -2.254, 7.918, 13.253], ["W", -0.011, 6.354, 13.205], ["W", 4.486, 4.752, 10.981], ["W", 6.717, 3.174, 10.991], ["W", 0.005, 1.582, 10.984], ["W", 2.239, 0.002, 10.992], ["W", -0.003, 7.928, 10.989], ["W", 2.241, 6.336, 10.986], ["W", 2.246, 3.168, 10.994], ["W", 4.48, 1.583, 10.993], ["W", 6.721, 0.006, 10.979], ["W", 4.484, 7.927, 10.986], ["W", -2.243, 6.343, 10.993], ["W", 0.0, 4.75, 10.977], ["W", -0.436, 8.438, 27.669], ["W", 1.817, 0.495, 27.551], ["W", -0.442, 2.03, 27.683], ["W", 6.335, 3.639, 27.703], ["W", 3.917, 5.206, 27.715], ["W", 1.709, 6.839, 27.803], ["W", 6.286, 0.404, 27.5], ["W", 4.054, 2.152, 27.568], ["W", 1.678, 3.588, 27.764], ["W", -0.402, 5.211, 27.697], ["W", -2.604, 6.77, 27.628], ["W", 4.108, 8.277, 27.57], ["W", -0.478, 6.806, 29.934], ["W", -2.694, 8.402, 29.889], ["W", 8.506, 0.442, 29.867], ["W", 6.263, 2.02, 29.899], ["W", 4.029, 3.61, 29.91], ["W", 1.77, 5.207, 29.941], ["W", 1.781, 8.407, 29.911], ["W", 4.033, 0.482, 29.875], ["W", 1.782, 2.028, 29.913], ["W", -0.476, 3.618, 29.94], ["W", 6.26, 5.213, 29.939], ["W", 4.042, 6.813, 29.905], ["W", -0.465, 5.215, 32.153], ["W", -2.708, 6.803, 32.151], ["W", 4.02, 8.387, 32.14], ["W", 6.26, 0.461, 32.142], ["W", 4.018, 2.038, 32.143], ["W", 1.777, 3.62, 32.155], ["W", 1.778, 6.805, 32.15], ["W", -0.465, 8.39, 32.145], ["W", 1.776, 0.457, 32.135], ["W", -0.464, 2.037, 32.145], ["W", 6.257, 3.623, 32.15], ["W", 4.013, 5.213, 32.154], ["N", 6.185, 0.926, 19.736], ["W", -1.052, 5.015, 21.553], ["W", 1.522, 5.667, 20.692], ["W", 5.683, 3.919, 22.821], ["W", 1.864, 1.489, 23.554], ["N", -3.313, 7.42, 17.183], ["W", 3.449, 7.579, 21.314], ["W", 0.193, 5.992, 17.738], ["N", 1.968, 6.248, 18.631], ["W", 1.033, 8.512, 20.713], ["W", 0.21, 3.08, 20.318], ["N", -1.2, 4.145, 23.434], ["W", -2.772, 8.176, 25.229], ["N", 1.907, 0.701, 25.495], ["W", 1.113, 6.88, 23.084], ["N", 5.506, 5.21, 26.647], ["N", 4.59, 7.076, 19.614], ["N", -1.441, 4.785, 16.779], ["W", 3.312, 5.391, 22.932], ["W", 3.531, 3.236, 24.456], ["W", 7.964, 0.688, 20.6], ["W", 6.888, 1.423, 17.821], ["W", 1.89, 0.437, 20.597], ["W", -1.489, 8.402, 17.856], ["N", 3.078, 4.695, 16.802], ["N", 2.246, 2.318, 19.714], ["W", -2.302, 5.176, 25.14], ["W", 7.922, 2.116, 22.849], ["W", 3.938, 0.361, 25.243], ["W", 5.65, 6.569, 22.861], ["N", -1.4, 6.578, 18.811], ["W", -4.049, 9.148, 22.663], ["W", -0.266, 3.602, 25.41], ["N", -0.238, 6.912, 21.317], ["W", -2.461, 7.196, 20.36], ["N", 3.88, 0.191, 21.155], ["W", 2.15, 9.325, 23.457], ["W", 2.051, 8.159, 17.658], ["N", 0.318, 8.643, 18.741], ["N", 2.415, 9.449, 25.499], ["W", 4.075, 6.201, 17.764], ["W", 2.285, 4.153, 18.682], ["N", 0.321, 8.405, 24.181], ["N", 5.415, 3.67, 24.751], ["W", -0.096, 3.3, 17.585], ["W", 1.921, 5.307, 25.449], ["W", 6.115, 2.842, 20.441], ["W", -0.226, 6.905, 25.556], ["N", 3.628, 9.471, 16.832], ["W", 4.246, 1.094, 19.285], ["W", -0.2, 0.73, 25.326], ["W", 4.635, 3.282, 17.697], ["W", 3.098, 3.18, 21.356], ["W", 6.281, 2.039, 25.402], ["W", 4.753, 8.839, 18.536], ["W", 2.003, 1.483, 17.747], ["W", -1.276, 8.457, 22.696], ["W", 1.022, 3.997, 23.067], ["N", -1.7, 6.84, 24.063], ["W", 3.606, 7.48, 24.585], ["N", 3.226, 6.725, 26.407], ["W", 4.685, 1.399, 22.523], ["W", 4.663, 5.129, 20.459], ["N", 3.196, 3.748, 26.387], ["W", -2.133, 4.611, 18.782], ["N", -0.112, 1.553, 18.738]]}, "run_times": ["r²SCAN relaxation of a bulk crystal, in our DFT code (1 atoms): 4 s on 8 vCPUs (AMD EPYC).", "r²SCAN relaxation of the bulk crystals on their common plane lattice, in our DFT code (1 atoms): 7 s on 16 vCPUs (AMD EPYC).", "melting and quenching of the film with the learned potentials PET-MAD-XS and PET-MAD (186 atoms): 1,518 s on 16 vCPUs (AMD EPYC).", "r²SCAN relaxation of the stack, in our DFT code, 3 runs (186 atoms): 2,380 to 6,550 s each on 32 vCPUs (AMD EPYC 9755, Intel Xeon).", "r²SCAN single point, in our DFT code, 20 runs (60 to 186 atoms): 44 to 248 s each on one H100.", "r²SCAN single point, in our DFT code, in which at least one calculation stopped for want of memory, 2 runs: 866 to 890 s each on 32 vCPUs (AMD EPYC).", "search for the weakest rigid cut with the learned potentials PET-MAD-XS and PET-MAD, 3 runs (186 atoms): 121 to 163 s each on 16 vCPUs (AMD EPYC).", "r²SCAN single point, in our DFT code, in which at least one calculation stopped for want of memory, 14 runs: 375 to 1,598 s each on 16 vCPUs (AMD EPYC, Intel Xeon).", "r²SCAN single point, in our DFT code, 7 runs (60 to 123 atoms): 808 to 2,661 s each on 32 vCPUs (AMD EPYC, Intel Xeon).", "r²SCAN relaxation of one of the parted halves, in our DFT code, 4 runs (60 to 106 atoms): 341 to 1,392 s each on 16 vCPUs (AMD EPYC, Intel Xeon).", "PBEsol relaxation of a bulk crystal, in our DFT code (1 atoms): 8 s on 16 vCPUs (AMD EPYC).", "PBEsol single point, in our DFT code, in which at least one calculation stopped for want of memory, 2 runs: 219 to 454 s each on 16 vCPUs (AMD EPYC, Intel Xeon).", "PBEsol single point, in our DFT code, 6 runs (80 to 186 atoms): 29 to 64 s each on one H100.", "RPBE relaxation of a bulk crystal, in our DFT code (1 atoms): 7 s on 16 vCPUs (AMD EPYC).", "RPBE single point, in our DFT code, in which at least one calculation stopped for want of memory, 4 runs: 135 to 508 s each on 16 vCPUs (AMD EPYC, Intel Xeon).", "RPBE single point, in our DFT code, 8 runs (60 to 186 atoms): 24 to 66 s each on one H100.", "PBEsol single point, in our DFT code (106 atoms): 968 s on 32 vCPUs (Intel Xeon).", "RPBE single point, in our DFT code (106 atoms): 365 s on 32 vCPUs (AMD EPYC).", "PBEsol single point, in our DFT code, in which at least one calculation stopped for want of memory: 1,080 s on 32 vCPUs (Intel Xeon).", "RPBE single point, in our DFT code, in which at least one calculation stopped for want of memory: 346 s on 32 vCPUs (AMD EPYC).", "PBEsol single point, in our DFT code, 2 runs (60 atoms): 719 to 2,479 s each on 16 vCPUs (Intel Xeon).", "r²SCAN transmission in our DFT code, 3 runs (306 atoms): 194 to 205 s each on one H100.", "PBEsol transmission in our DFT code (306 atoms): 177 s on one H100.", "LAK transmission in our DFT code (306 atoms): 213 s on one H100.", "transmission in our DFT code, with no result as it ran out of memory: 165 s on one H100.", "PBEsol+SOC transmission in our DFT code, in which at least one calculation stopped for want of memory: 3 s on 32 vCPUs (AMD EPYC).", "PBEsol+SOC transmission in our DFT code (306 atoms): 1,484 s on one H100.", "r²SCAN relaxation of one of the parted halves, in our DFT code (126 atoms): 1,078 s on 32 vCPUs (Intel Xeon).", "r²SCAN relaxation of one of the parted halves, in our DFT code (123 atoms): 39 s on one H100."]}